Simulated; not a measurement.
{"formula": "Ni7AlSb2P2", "space_group": "I4/mmm", "property": "relaxed structure and formation energy", "method": {"name": "r²SCAN", "program": "dft", "known_error": "On compounds other than oxides and halides in our tests, it missed measured formation enthalpies by 0.06 eV per atom and volumes by 1.6% on average. Its competing phases and elements may have used any of our builds. Put on one zero, their energies agreed within 0.13 meV per atom in nine of ten, but about one magnetic run in fifty ended in another state."}, "notes": ["A learned potential took the relaxation's first steps, and DFT finished it. No distortion of lower symmetry was looked for, except any that an order of spins or orbitals brings, so the crystal may be unstable against one.", "The values with spin–orbit coupling rest on a further run, with no atom moved. All the others leave it out.", "The hull is built from a list of measured and predicted phases of these elements, in the same method. Most of those were relaxed by a learned potential and then loosely by DFT, which in a few left the potential's cell as it was.", "In our tests the cohesive energies of 22 transition metals missed by 0.4 eV per atom on average, and a compound carries its elements' errors in proportion.", "The states at the Fermi level are averaged over about 0.1 eV.", "A label such as Ni1 counts that element's sites, in the structure's order.", "Our list of phases has no other structure of this formula, so none was compared."], "values": {"formation_energy_eV_per_atom": -0.371, "energy_above_hull_meV_per_atom": 89, "cohesive_energy_eV_per_atom": 4.37, "band_gap_eV": 0.0, "states_at_fermi_level_per_eV_per_atom": 0.27, "unenhanced_sommerfeld_coefficient_mJ_per_K2_per_mol_of_atoms": 0.64, "density_g_per_cm3": 7.13, "volume_Å3_per_atom": 14.42, "magnetic_order": "none", "formation_energy_with_spin_orbit_eV_per_atom": -0.369, "band_gap_with_spin_orbit_eV": 0.0, "states_at_fermi_level_with_spin_orbit_per_eV_per_atom": 0.27, "dimensions_of_bonding": 3, "is_polar": false, "nearest_neighbours_Å": {"Ni–P": 2.18, "Ni–Al": 2.52, "Ni–Ni": 2.52, "Ni–Sb": 2.57}, "neighbours": {"Ni1": "8 Ni at 2.52 Å and 4 Al at 2.52 Å [cuboctahedron]", "Ni2": "1 P at 2.20 Å and 5 Sb (4 at 2.57 and 1 at 2.64 Å)", "Ni3": "2 P at 2.18 Å (109° apart), 6 Ni at 2.52 Å and 2 Al at 2.52 Å", "Al": "12 Ni at 2.52 Å [cuboctahedron]", "Sb": "5 Ni (4 at 2.57 and 1 at 2.64 Å) [square pyramid]", "P": "5 Ni (4 at 2.18 and 1 at 2.20 Å)"}, "shortest_distances_of_other_pairs_Å": {"Sb–Sb": 3.31, "Al–Al": 3.56}, "lowest_mixture_of_other_formulas": [{"formula": "Ni2P", "space_group": "Fm-3m", "share_of_atoms": 0.5, "formation_energy_eV_per_atom": -0.524, "structure_is_from": "Alexandria"}, {"formula": "NiSb", "space_group": "P6_3/mmc", "share_of_atoms": 0.333, "formation_energy_eV_per_atom": -0.255, "structure_is_from": "the Materials Project"}, {"formula": "NiAl", "space_group": "Pm-3m", "share_of_atoms": 0.167, "formation_energy_eV_per_atom": -0.676, "structure_is_from": "the Materials Project"}], "energy_above_that_mixture_meV_per_atom": 89}, "structure": {"cell": {"a": 3.564, "c": 27.24}, "sites": [["Ni", "2a", 0, 0, 0], ["Ni", "4e", 0, 0, 0.1924], ["Ni", "8g", 0, 0.5, 0.0654], ["Al", "2b", 0, 0, 0.5], ["Sb", "4e", 0, 0, 0.2894], ["P", "4e", 0, 0, 0.1118]], "relaxed_in": "r²SCAN", "before_relaxation": {"source": "a calculated one from the Alexandria database", "space_group": "I4/mmm", "cell": {"a": 3.597, "c": 27.475}, "sites": [["Ni", "2a", 0, 0, 0], ["Ni", "4e", 0, 0, 0.1923], ["Ni", "8g", 0, 0.5, 0.0659], ["Al", "2b", 0, 0, 0.5], ["Sb", "4e", 0, 0, 0.2894], ["P", "4e", 0, 0, 0.1121]]}}, "notes_on_the_results": {"notes": ["The formation energy is relative to ferromagnetic fcc Ni, fcc Al, rhombohedral Sb and black P (measured enthalpies usually start from red P or else from white P, which lies higher).", "The Ni₂P in the mixture lies 33 meV per atom below a measured form, which is in space group P-62m (COD 1537576).", "No lower state came from starting with parallel spins."]}, "run_times": {"relaxation_and_ground_state": ["The learned potential PET-OMat, first guess at the structure, which DFT may not use (12 atoms): 8 s on 4 vCPUs (AMD EPYC).", "r²SCAN single point, 5 runs (12 atoms): from 10 s (200 k-points, light settings) to 27 s (200 k-points, spin-polarised, light settings) on 4 vCPUs (Intel Xeon), summing to 92 s.", "r²SCAN relaxation (12 atoms, 256 k-points, 5 steps): 6 s on 16 vCPUs (AMD EPYC).", "r²SCAN single point with band energies (12 atoms, 256 k-points, bands at 151 k-points): 13 s on 16 vCPUs (AMD EPYC).", "r²SCAN single point with density of states (12 atoms, 144 k-points, 1,152-point k-mesh for the density of states): 14 s on 16 vCPUs (Intel Xeon).", "r²SCAN+SOC single point with density of states (12 atoms, 144 k-points, 1,152-point k-mesh for the density of states): 75 s on 16 vCPUs (Intel Xeon).", "Together these used 35 vCPU-minutes."]}}